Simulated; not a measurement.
{"title": "The residual resistivity of TiSi2 (C54) with Ga on sites of Si, 2.9 for each 100 of all its sites, which is 4% of its Si sites", "composition, at.%": {"Ti": 33.3, "Si": 63.8, "Ga": 2.9}, "the perfect crystal": "TiSi2 (C54), Fddd (70)", "series": ["The residual resistivity of TiSi2 (C54) with Ga on sites of Si", "The residual resistivity of TiSi2 (C54) with defects, about 3 for each 100 of all the crystal's sites", "The residual resistivity of silicides with Ga on sites of Si, about 3 for each 100 of all the crystal's sites"], "method": "The Kubo–Greenwood formula, summed by our own script on the levels and velocities of plane-wave PAW DFT in VASP 6.6.1, in r²SCAN, PBEsol and LDA, all on structures that PBEsol relaxed at 400 eV on 2×2×2 k-points. Each method has one self-consistent run on each cell, on 8 other inequivalent k-points, at 400 eV, with a Gaussian smearing of 0.1 eV and the PBE PAW datasets Si, Ti_pv and Ga. The runs have no spin, and no moments were tried. A periodic cell conducts perfectly by itself, so each one's conductivity, as a mean over directions, was summed with an added scattering rate η of 0.1 to 0.5 eV (a Lorentzian's half width), and fitted to 1/(ρ + aη) + cη. The result is the cells' mean ρ, and the extrapolation is our own. The atoms are at rest, so it leaves out phonons, as well as grain boundaries, surfaces, spin–orbit coupling and localisation beyond the cell.", "structures found by": "Three supercells of different shapes each had 70 Ti and 140 Si sites. In each, 6 random Si atoms were replaced by Ga. Each cell was shaken and relaxed on the learned potential PET-MAD, and PBEsol then relaxed its atoms and its cell. The disorder is frozen in, and wasn't annealed. We didn't calculate whether the crystal would hold so much, or would hold it in this form, so a real film may instead have other defects, clusters or a second phase.", "our tests": "We compared about 680 of our results with about 3 defects for each 100 sites, in PBEsol, with the dilute limit by another method and program, which they needn't match exactly. In hosts with ample carriers, about 530 defects with no spin gave a median of 0.99 times that limit, with four fifths between 0.78 and 1.22 times, and all between 0.3 and 2.5. Another 70 weak scatterers, whose limit is under 5 µΩ·cm, gave 0.8 to 2.3 times, and 34 that were run with spin 0.2 to 1.9. In semimetals and other hosts with few carriers, 46 gave 0.1 to 3.3 times. That leaves out the cases that we call unresolved and ten whose guests lay in another place, and no larger amount was compared. The functionals share these errors, so their spread is no bound on them.", "lab check": "This method narrowly passed its lab check on crystals. r²SCAN (or PBEsol, for three with moments) was off by a factor of 1.32 on average, where our limit for passing is 1.35, against the measured residual resistivities of 21 crystals with 2 to 26% of vacancies or solutes. It gave 0.6 to 1.3 times the measured value, but 3.5 times for one nitride whose perfect crystal is unstable. It put in the right order all ten pairs that differ only in amount, and whose measured values differ by over 20%. None had interstitials or exchanged atoms, and none was of NiAl, TiN, Ru, Mo, Rh or Ir.", "doubts": ["The perfect crystal should give zero, but gives 1.1 µΩ·cm in r²SCAN, 1.4 µΩ·cm in PBEsol and 1.4 µΩ·cm in LDA, as the fit can take low transitions between a crystal's own bands for scattering. This value may be too high by about as much.", "Some of these results are doubtful; see the notes after them."], "the methods' range, as % of their mean": 3, "each element's rough share of the states at the Fermi level within the atoms' spheres, in r²SCAN, %": {"Ti": 82, "Si": 16, "Ga": 2}, "the first cell": {"vectors, Å": [[-4.768, -12.288, 4.253], [4.775, 4.105, 12.793], [-11.935, 8.202, 4.266]], "atoms, Å": [["Si", -3.57, -8.87, 6.39], ["Si", -14.31, -2.71, 12.78], ["Si", -2.38, -5.43, 8.53], ["Si", -3.57, -3.37, 6.39], ["Si", -3.61, -0.69, 6.41], ["Si", -2.38, -2.73, 8.55], ["Si", -2.39, 2.77, 8.53], ["Si", -1.21, 0.69, 6.39], ["Si", -1.19, 3.39, 6.41], ["Si", -0.02, 1.33, 8.55], ["Si", -4.77, -5.43, 12.78], ["Si", -3.57, -7.48, 10.66], ["Si", -3.58, -4.8, 10.65], ["Si", -2.38, -6.85, 12.78], ["Si", -2.4, -1.35, 12.82], ["Si", -1.19, -3.4, 10.66], ["Si", 0.0, -2.72, 12.78], ["Si", 0.0, 2.78, 12.79], ["Si", 1.17, 0.72, 10.69], ["Si", 1.2, 3.4, 10.66], ["Si", 2.39, 1.35, 12.81], ["Si", -2.37, -5.43, 17.01], ["Si", -1.19, -7.47, 14.91], ["Si", -1.19, -4.79, 14.91], ["Si", -4.78, -10.93, 4.22], ["Si", -4.78, -5.44, 4.27], ["Si", 1.2, -3.38, 14.92], ["Si", 1.2, -0.71, 14.94], ["Si", -2.38, -6.87, 4.26], ["Si", -1.21, -3.38, 2.16], ["Si", -1.16, -0.69, 2.11], ["Si", -11.95, 5.45, 8.54], ["Si", -4.76, -9.54, 8.5], ["Si", -5.98, 0.72, 6.4], ["Si", -5.97, 3.4, 6.4], ["Si", -4.78, 1.35, 8.53], ["Si", -9.54, -5.43, 12.78], ["Si", -3.59, 4.81, 6.41], ["Si", -8.35, -4.79, 10.64], ["Si", -2.39, 5.45, 8.53], ["Si", -7.15, -1.33, 12.78], ["Si", -5.97, -3.38, 10.65], ["Si", -5.96, -0.69, 10.65], ["Si", -4.78, -2.75, 12.79], ["Si", -4.77, 2.77, 12.79], ["Si", -3.57, 0.72, 10.65], ["Si", -3.59, 3.4, 10.66], ["Si", -2.38, 1.34, 12.78], ["Si", -2.38, 6.87, 12.79], ["Si", -1.19, 4.83, 10.67], ["Si", -5.97, -4.79, 14.9], ["Si", 0.01, 5.48, 12.81], ["Si", -4.77, -1.32, 17.04], ["Si", -3.57, -3.38, 14.91], ["Si", -3.58, -0.69, 14.92], ["Si", -2.4, -2.75, 17.06], ["Si", -7.17, -1.34, 4.26], ["Si", -1.2, 0.72, 14.94], ["Si", -1.2, 3.39, 14.92], ["Si", -4.76, -2.75, 4.26], ["Si", -4.8, 2.75, 4.29], ["Si", -3.57, 0.66, 2.15], ["Si", -2.4, 1.39, 4.26], ["Si", -7.15, -5.43, 8.52], ["Si", -5.98, -7.48, 6.39], ["Si", -5.96, -4.79, 6.39], ["Si", -4.76, -6.85, 8.52], ["Si", -4.78, -1.33, 8.52], ["Si", -8.35, 4.81, 6.4], ["Si", -13.13, -4.79, 10.63], ["Si", -7.16, 5.44, 8.52], ["Si", -11.93, -1.35, 12.79], ["Si", -10.72, -3.38, 10.62], ["Si", -10.73, -0.69, 10.66], ["Si", -9.53, -2.75, 12.76], ["Si", -9.54, 2.76, 12.79], ["Si", -8.35, 0.72, 10.66], ["Si", -8.35, 3.39, 10.66], ["Si", -7.16, 1.35, 12.79], ["Si", -7.17, 6.86, 12.78], ["Si", -5.97, 4.82, 10.66], ["Si", -5.99, 7.52, 10.66], ["Si", -4.78, 5.45, 12.79], ["Si", -9.54, -1.33, 17.04], ["Si", -8.35, -3.37, 14.9], ["Si", -8.34, -0.69, 14.91], ["Si", -7.16, -2.74, 17.04], ["Si", -7.16, 2.78, 17.05], ["Si", -5.96, 0.72, 14.91], ["Si", -5.96, 3.4, 14.92], ["Si", -4.77, 1.36, 17.05], ["Si", -9.55, 2.76, 4.27], ["Si", -3.59, 4.81, 14.92], ["Si", -3.58, 7.5, 14.93], ["Si", -7.18, 1.34, 4.27], ["Si", -11.92, -5.43, 8.51], ["Si", -10.72, -7.48, 6.38], ["Si", -10.74, -4.79, 6.38], ["Si", -9.53, -6.86, 8.5], ["Si", -9.54, -1.34, 8.52], ["Si", -8.35, -3.37, 6.38], ["Si", -8.35, -0.7, 6.39], ["Si", -7.16, -2.75, 8.52], ["Si", -7.16, 2.76, 8.53], ["Si", -13.12, 0.72, 10.65], ["Si", -1.18, -4.81, 6.4], ["Si", -11.93, 1.35, 12.79], ["Si", 0.01, -1.35, 8.52], ["Si", -10.74, 4.81, 10.66], ["Si", -10.73, 7.5, 10.68], ["Si", -9.54, 5.44, 12.79], ["Si", 2.41, 2.73, 8.53], ["Si", -13.11, -0.69, 14.93], ["Si", 0.01, -5.41, 12.78], ["Si", -10.73, 0.73, 14.91], ["Si", -10.73, 3.4, 14.92], ["Si", -9.53, 1.36, 17.04], ["Si", -9.54, 6.87, 17.07], ["Si", -8.34, 4.82, 14.92], ["Si", -8.34, 7.53, 14.94], ["Si", -7.16, 5.45, 17.06], ["Si", -7.14, 10.97, 17.08], ["Si", -5.95, 8.9, 14.96], ["Si", -10.75, -0.7, 19.15], ["Si", -9.54, 5.44, 4.26], ["Si", -14.32, -1.36, 8.52], ["Si", -8.34, 0.73, 19.16], ["Si", -13.13, -0.7, 6.39], ["Si", -11.92, -2.76, 8.5], ["Si", -11.93, 2.76, 8.53], ["Si", -10.74, 0.72, 6.4], ["Si", -10.74, 3.38, 6.41], ["Si", -9.55, 1.35, 8.53], ["Si", -9.54, 6.89, 8.53], ["Ti", -1.18, -6.14, 10.66], ["Ti", -2.38, -8.18, 8.53], ["Ti", -1.2, 2.11, 10.66], ["Ti", -2.41, 0.02, 8.5], ["Ti", -3.58, -6.13, 14.9], ["Ti", 0.0, 4.1, 8.53], ["Ti", -1.19, -2.04, 14.93], ["Ti", -2.38, -4.09, 12.78], ["Ti", -3.6, -2.06, 2.1], ["Ti", 0.01, 0.02, 12.85], ["Ti", -5.96, -10.23, 6.37], ["Ti", 2.39, 4.1, 12.79], ["Ti", -3.57, -6.13, 6.39], ["Ti", -4.77, -8.19, 4.26], ["Ti", -1.18, -2.05, 6.43], ["Ti", -2.38, -4.15, 4.28], ["Ti", 1.17, 2.06, 6.4], ["Ti", 0.01, 0.01, 4.3], ["Ti", -3.58, 6.16, 10.66], ["Ti", -4.78, 4.11, 8.53], ["Ti", -5.96, -2.04, 14.92], ["Ti", -7.16, -4.09, 12.77], ["Ti", -3.58, 2.06, 14.92], ["Ti", -4.77, 0.01, 12.79], ["Ti", -1.22, 6.14, 14.93], ["Ti", -2.39, 4.11, 12.79], ["Ti", -8.35, -6.09, 6.39], ["Ti", -4.79, -4.07, 17.0], ["Ti", -5.97, -2.04, 6.39], ["Ti", -7.16, -4.09, 4.27], ["Ti", -3.59, 2.06, 6.4], ["Ti", -4.81, 0.02, 4.26], ["Ti", -5.96, -6.14, 10.65], ["Ti", -7.14, -8.18, 8.56], ["Ti", -3.6, -2.05, 10.67], ["Ti", -4.77, -4.08, 8.52], ["Ti", -10.68, -2.01, 14.87], ["Ti", -11.9, -4.1, 12.73], ["Ti", -8.34, 2.06, 14.91], ["Ti", -9.54, 0.0, 12.79], ["Ti", -5.96, 6.16, 14.92], ["Ti", -7.16, 4.1, 12.78], ["Ti", -8.34, -2.03, 19.18], ["Ti", -4.75, 8.19, 12.79], ["Ti", -10.73, -2.04, 6.38], ["Ti", -7.15, 0.02, 17.04], ["Ti", -8.36, 2.05, 6.4], ["Ti", -4.78, 4.11, 17.05], ["Ti", -5.96, 6.15, 6.39], ["Ti", -7.16, 4.1, 4.26], ["Ti", -8.34, -2.04, 10.64], ["Ti", -9.53, -4.09, 8.51], ["Ti", -5.97, 2.06, 10.66], ["Ti", -7.16, 0.01, 8.53], ["Ti", 1.23, -2.05, 10.66], ["Ti", -11.93, 4.11, 12.8], ["Ti", -8.37, 10.27, 14.98], ["Ti", -9.59, 8.19, 12.85], ["Ti", -10.73, 2.06, 19.16], ["Ti", -11.93, 0.07, 17.04], ["Ti", -13.12, 2.05, 6.4], ["Ti", -9.54, 4.12, 17.05], ["Ti", -10.73, 6.1, 6.4], ["Ti", -7.16, 8.21, 17.08], ["Ti", -13.09, -2.02, 10.64], ["Ti", -14.29, -4.1, 8.46], ["Ti", -10.73, 2.05, 10.66], ["Ti", -11.93, 0.0, 8.53], ["Ti", -8.35, 6.1, 10.66], ["Ti", -9.55, 4.11, 8.53], ["Ga", -15.49, -3.41, 10.64], ["Ga", -1.19, -0.66, 10.67], ["Ga", -2.39, -1.36, 4.26], ["Ga", -8.36, -8.86, 6.39], ["Ga", -8.36, 8.87, 10.65], ["Ga", -7.15, 9.59, 12.81]]}, "notes_on_the_results": {"doubts": ["In r²SCAN, PBEsol and LDA a higher range of η moves the value by over 20%."]}, "run_times": ["relaxations with the learned potential PET-MAD, and not DFT, 4 runs (210 atoms): 18 to 32 s each on 4 vCPUs (AMD EPYC, Intel Xeon).", "PBEsol relaxation, in VASP, 4 runs (210 atoms): 601 to 1,406 s each on 32 vCPUs (AMD EPYC, Intel Xeon).", "r²SCAN single point with optical matrix elements, in VASP, 6 runs (210 atoms): 2,441 to 3,536 s each on 32 vCPUs (AMD EPYC).", "PBEsol single point with optical matrix elements, in VASP, 6 runs (210 atoms): 1,130 to 2,320 s each on 32 vCPUs (AMD EPYC, Intel Xeon).", "LDA single point with optical matrix elements, in VASP, 6 runs (210 atoms): 875 to 1,962 s each on 32 vCPUs (AMD EPYC, Intel Xeon)."]}